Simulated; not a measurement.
{"formula": "CuGaO2", "space_group": "R-3m", "property": "relaxed structure and ground state", "method": {"name": "vdW-DF2", "program": "VASP 6.6.1", "in_general": "The crystal is relaxed with density functional theory in VASP, a plane-wave PAW code, using vdW-DF2, a nonlocal van der Waals functional, with spin. DFT starts from a learned potential's guess (PET-MAD or PET-OMat) where that lies near the starting structure, and from the starting structure too where the guess goes far. A few collinear magnetic orders are tried wherever a moment survives, and the relaxation keeps the starting symmetry unless such an order lowers it. All this is at 0 K, for perfectly ordered crystals, without zero-point energy, spin–orbit coupling or a Hubbard U. VASP gives the energies, forces and stresses, and our own optimiser moves the atoms and the cell, with the stress corrected for the finite cutoff."}, "structure": {"cell": {"a": 3.092, "c": 17.594}, "sites": [["Cu", "3a", 0, 0, 0], ["Ga", "3b", 0, 0, 0.5], ["O", "6c", 0, 0, 0.1082]], "relaxed_in": "vdW-DF2", "starting_structure": "a calculated one from the Materials Project", "before_relaxation": {"space_group": "R-3m", "cell": {"a": 2.971, "c": 17.187}, "sites": [["Cu", "3a", 0, 0, 0], ["Ga", "3b", 0, 0, 0.5], ["O", "6c", 0, 0, 0.1078]]}}, "values": {"volume_Å3_per_atom": 12.14, "density_g_per_cm3": 5.65, "formation_energy_eV_per_atom": -1.477, "band_gap_eV": 0.56, "least_direct_gap_eV": 1.21, "magnetic_order": "none"}, "notes_on_the_results": {"notes": ["Relaxed CuGaO₂: space group R-3m, 4 atoms in the primitive cell, 12.14 Å³ per atom, 5.65 g/cm³", "Neighbours: Cu has 2 O at 1.90 Å (180° apart). Ga has 6 O at 2.06 Å [GaO₆ octahedron, angles 83 to 97°]. O has 1 Cu at 1.90 Å and 3 Ga at 2.06 Å. The shortest Cu–Cu distance is 3.09 Å, Ga–Ga 3.09 Å and Cu–Ga 3.43 Å.", "Formation energy: −1.477 eV per atom, from fcc Cu (space group Fm-3m), α-Ga (space group Cmce) and O₂ molecules.", "Magnetism: no moments. No lower state came from starting with parallel or opposed spins.", "Band gap (vdW-DF2): 0.56 eV, indirect, from a point near k = (0.19, 0.41, 1) to Γ. The least direct gap is 1.21 eV, at Γ. Here k is in the reciprocal axes of the conventional cell."]}, "run_times": {"this_calculation": ["The learned potential PET-MAD, first guess at the structure, which DFT may not use (4 atoms): 10 s on 4 vCPUs (AMD EPYC).", "VASP, vdW-DF2 single point, 5 runs: from 14 s (4 atoms, 100 k-points, spin-polarised, light settings) to 71 s (8 atoms, 128 k-points, spin-polarised, light settings) on 16 vCPUs, summing to 2.4 min.", "The learned potential PET-OMat, finite-difference Hessian to precondition DFT's relaxation, 2 runs (4 atoms): 11 s each on 4 vCPUs.", "VASP, vdW-DF2 relaxation, 2 runs (4 atoms, 3 steps): 57 s (256 k-points) and 64 s (400 k-points) on 16 vCPUs.", "VASP, vdW-DF2 single point with band energies (4 atoms, 400 k-points, bands at 341 k-points): 46 s on 16 vCPUs (AMD EPYC).", "Together these used 85 vCPU-minutes."]}}